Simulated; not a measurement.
{"material": "amorphous In₅₂Sn₄₈ oxide", "nominal_atomic_percent": {"In": 18.98, "O": 63.5, "Sn": 17.52}, "how_its_cells_were_made": "The learned potential PET-MAD-S 1.6 cooled 6 melts of about 100 atoms (starting temperature 3300 to 3900 K) at 74 to 87 K/ps, with its pressure corrected to DFT's, to 45% of their starting temperature, and then to 300 K in a few ps. VASP, in r²SCAN+rVV10 without spin, then relaxed each glass's atoms and volume at 0 K. Springs kept the hot anions from pairing. So fast a quench leaves more disorder than a real glass has, and the composition may really crystallise or unmix.", "cell": "Number 4 of 6. One cell's values scatter about the glass's.", "atoms_in_the_cell": {"In": 20, "O": 66, "Sn": 18}, "structure": {"method": "A learned potential's quench, last relaxed in r²SCAN+rVV10 by our DFT code.", "cubic_cell_side_angstrom": 11.063, "positions_angstrom": {"In": [[9.99, 2.1, 6.11], [10.61, 7.49, 4.1], [5.95, 5.94, 2.5], [1.42, 1.3, 3.61], [3.01, 5.26, 8.26], [5.2, 0.04, 5.08], [0.12, 4.45, 1.75], [7.51, 6.46, 8.74], [1.32, 1.9, 9.33], [7.91, 2.52, 3.48], [8.61, 2.06, 9.09], [4.4, 7.95, 10.67], [10.26, 4.71, 9.34], [2.69, 6.6, 2.48], [8.98, 10.45, 3.6], [5.06, 1.02, 8.52], [1.28, 6.77, 10.61], [1.2, 4.83, 5.12], [8.13, 10.16, 7.02], [10.21, 1.45, 1.14]], "O": [[6.88, 9.36, 0.56], [7.17, 8.06, 6.95], [4.03, 9.71, 0.67], [5.28, 0.84, 10.53], [4.43, 9.58, 3.76], [10.53, 2.56, 10.22], [5.65, 0.3, 1.97], [11.02, 10.58, 0.34], [10.87, 0.06, 2.9], [9.26, 8.15, 10.43], [6.23, 10.42, 7.99], [3.0, 7.26, 4.51], [9.35, 8.96, 5.04], [2.33, 0.07, 2.12], [0.91, 5.9, 8.59], [0.54, 0.01, 8.85], [6.06, 7.69, 9.44], [4.27, 9.53, 6.33], [2.71, 1.97, 10.85], [9.57, 3.56, 7.74], [2.86, 5.02, 6.21], [7.36, 8.67, 2.92], [1.54, 8.89, 6.72], [9.14, 3.54, 1.81], [4.69, 1.9, 6.59], [0.76, 5.82, 3.25], [5.92, 6.92, 4.4], [9.77, 9.11, 7.89], [5.91, 1.81, 4.25], [1.74, 8.0, 1.19], [6.69, 2.36, 8.27], [10.43, 4.0, 5.18], [8.71, 6.38, 4.7], [7.1, 5.16, 7.14], [10.73, 5.61, 0.11], [9.04, 1.21, 4.51], [2.95, 0.65, 8.08], [10.03, 8.5, 2.25], [8.59, 0.08, 10.09], [2.74, 2.89, 4.46], [4.0, 3.75, 9.26], [2.28, 4.99, 1.02], [3.23, 6.4, 10.04], [7.55, 2.34, 10.97], [7.75, 6.22, 1.45], [5.26, 4.28, 5.28], [0.2, 6.6, 5.87], [9.45, 6.3, 7.85], [8.38, 0.65, 1.92], [2.95, 0.25, 5.01], [3.76, 9.14, 9.02], [7.97, 3.36, 5.49], [9.09, 0.83, 7.47], [4.49, 6.77, 7.26], [6.56, 3.88, 2.66], [5.54, 4.86, 0.49], [1.7, 3.11, 7.69], [4.72, 7.43, 1.69], [8.2, 4.88, 9.97], [7.08, 10.13, 5.13], [0.64, 2.54, 2.11], [0.82, 8.5, 9.33], [4.11, 2.59, 1.76], [0.78, 1.41, 5.63], [4.08, 5.18, 3.3], [1.17, 8.94, 3.8]], "Sn": [[0.84, 9.67, 1.92], [4.37, 6.08, 5.38], [8.98, 5.04, 6.21], [5.32, 8.6, 7.75], [4.63, 3.22, 3.6], [2.62, 1.88, 6.35], [3.83, 0.68, 0.93], [5.45, 9.33, 2.13], [7.06, 0.4, 0.39], [2.09, 9.9, 8.34], [7.52, 4.21, 0.67], [0.02, 7.56, 7.58], [3.76, 3.89, 0.16], [10.15, 9.85, 9.74], [6.32, 3.33, 6.62], [8.4, 8.07, 1.13], [2.76, 9.22, 4.99], [7.5, 8.02, 4.93]]}}, "density": {"method": "The volume that VASP's r²SCAN+rVV10 gave after the learned potential's quench.", "known_error": "It was 4% from the measured density (root mean square) in 45 oxide glasses and dense films.", "g_per_cm3": 6.73}, "thermal_conductivity": {"method": "Calculated by the harmonic theory of Allen and Feldman, in r²SCAN+rVV10 without spin, by our plane-wave PAW DFT code. That relaxed the cell's atoms again at its volume, to 0.003 eV/Å, and found its force constants by perturbation theory, at 500 eV and Γ. They were interpolated to 4×4×4 wavevectors, with the long-ranged forces of the Born charges. A mode's diffusivity sums its couplings to the others by the heat flux, and we gave that sum's delta function a Gaussian's standard deviation of 0.98 meV, which is four spacings of the lower half of the modes. The modes have Bose–Einstein statistics, and the structure is frozen at every temperature. Anharmonicity, the long free paths of sound waves, any electrons' heat and a film's interfaces are left out.", "known_error": "It usually reads low, and it failed its check on films. For about 55 bulk oxide glasses at room temperature, it gave a median 0.8 of the measured value, and 0.65 to 1.1 for eight in ten. About a quarter of those were measured as diffusivities, which we multiplied by our own heat capacities. For 19 oxide and nitride films the median was 0.8 too, but that range was 0.5 to 1.6, and it predicted the changes between one laboratory's films no better than assuming none. In–Zn and In–Ga–Zn oxides read 0.45 to 0.75, and no oxide of Hf or Zr could be checked. Other temperatures are nearly unchecked, and the cold values can be much lower still, as Si₃N₄'s was at 100 K.", "at_300_k_w_per_m_k": 0.789, "along_x_y_and_z_at_300_k_w_per_m_k": [0.741, 0.797, 0.83], "by_temperature_w_per_m_k": {"100 K": 0.437, "150 K": 0.577, "200 K": 0.674, "250 K": 0.742, "300 K": 0.789, "400 K": 0.848, "500 K": 0.88, "600 K": 0.899}}, "dielectric_response": {"method": "Perturbation theory in r²SCAN+rVV10 by our DFT code, on a shifted 2×2×2 mesh, with the ions' part from the harmonic modes at Γ. One soft mode can dominate that part in a cell.", "known_error": "These weren't themselves checked against measurements. In 356 oxide cells both constants were a median 2% above those of a method in VASP, whose static constant erred by about 25% against measured oxides. That one was 1.6 to 1.8 times too high for five of nine films with much La or Zr, and only 0.4 to 0.6 of the four highest measured constants, those of Nb₂O₅, SrTa₂O₆, LaLuO₃ and a bismuth borate.", "electronic_dielectric_constant": 4.36, "static_dielectric_constant": 16.4, "mean_born_charges_e": {"In": 3.33, "O": -2.12, "Sn": 4.07}}, "run_times": ["r²SCAN+rVV10 relaxation, perturbation theory with a field and Allen–Feldman sums in our DFT code (104 atoms): 539 s on 16 vCPUs (AMD EPYC)."]}